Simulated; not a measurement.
{"material": "amorphous Ta₁O₂.₁₄N₀.₂₄ on Ga₂AsSb", "family": "amorphous insulators on silicon, germanium and other cubic channels", "design": {"channel": "Ga2AsSb", "host": "Ta", "guest": null, "share": 0.3, "nitrogen": 0.1}, "what": "one periodic stack of amorphous Ta₁O₂.₁₄N₀.₂₄ and Ga₂AsSb(001), with two interfaces", "formula": "Ga48Ta41As20N11O98Sb20", "method": "A stack is periodic, with two abrupt interfaces on Ga₂AsSb(001), and has no native oxide, interlayer, hydrogen or fixed charge. Both of the channel's faces end in Ga. The insulator has just enough extra anions to take the electrons of the faces' cut bonds. The channel is an unstrained, ordered cell of eight atoms, and not a random alloy. The insulator was melted and quenched between the faces by the learned potential PET-MAD, with every mass set to 25 u, under restraints that keep the channel whole, its back bonds free of anions, the anions apart and the film unpolarised. Then r²SCAN relaxed it for up to about eight steps at one k-point, with the channel's inner planes held, and lined up the two sides by the potentials at their atoms. The insulator's edges are medians over 6 cells of the glass alone, which PET-MAD quenched and r²SCAN relaxed. They are from PBE0 with 1/ε∞ of exact exchange, in one snapshot of PET-MAD's zero-point and 300 K vibrations. The channel's edges are HSE06's at r²SCAN's lattice, with the valence edge raised as spin–orbit coupling raises r²SCAN's. The code is our DFT code, but for the channel's lattice and spin–orbit shift and the glass's ε∞, which are VASP's.", "check_against_measurements": {"summary": "This method failed its check, against internal photoemission from one group on 12 channels and photoemission from seven groups on silicon. Between channels, a change in the insulator's conduction edge over the channel's valence edge was 0.68 eV off (root mean square), where 0.5 was allowed and predicting no change gives 0.70. A change of insulator was 0.69 eV off for electrons, against 0.64, and 0.87 for holes, against 0.92. Without silica, both were about twice as far off as predicting no change. Against internal photoemission, the conduction edges of insulators other than silica lay 0.5 eV too low on silicon, on average, and 0.5 eV too high on germanium. Barriers for holes were 0.7 eV too high on average, and Al₂O₃'s and HfO₂'s on silicon 0.9 to 2.3 eV too high. Nine of the alloy channels weren't compared, SiGe among them. The channel's gap, which the barrier for electrons subtracts, is unchecked, as are the density, the permittivity and the bonds.", "properties": {}}, "caveats": ["The potential feels no long-range field, and it sets where the ions near the interface end up, and so the interface's dipole. Melting eight pairs again in r²SCAN moved their mean barriers by up to 0.7 eV, and the standard errors leave that out.", "A stack has a gap if r²SCAN gives it over 0.3 eV at its one k-point. The others are averaged in, and the mean is unsound if they are the majority.", "By our own rule, a cell is partly crystallised if its cations' strongest Bragg peak is over half a perfect crystal's. Glassy ones have 0.15 to 0.4 of it, and some lie between.", "The hybrid's gaps of these glasses can miss those of real films by about 2 eV either way. Silica's is 9.9 eV against a measured 8.9 (Afanas'ev and Stesmans, 2000)."], "this_stack": {"electron_barrier_ev": 1.196, "hole_barrier_ev": 3.181, "r2scan_gap_at_one_k_point_ev": 1.135}, "mean_of_all_stacks": {"electron_barrier_ev": 1.394, "hole_barrier_ev": 2.983, "percent_with_a_gap": 100.0}, "partly_crystallised": false, "strongest_bragg_peak_of_the_cations": 0.214, "mean_atom_of_the_channel_faces": {"bonds_to_insulator_anions": 2.062, "bonds_to_insulator_cations": 0.188, "bonds_along_the_face": 0.0, "share_with_under_four_bonds": 0.0}, "largest_force_left_ev_angstrom": 0.077, "quench_ps": 13.8, "structure_from_learned_potential": {"lattice_angstrom": [[11.814, 0.0, 0.0], [0.0, 11.814, 0.0], [0.0, 0.0, 33.983]], "sites_fractional": [["Ga", 0.0531, 0.0618, 0.4462], ["Ga", 0.2357, 0.2377, 0.4141], ["Ga", 0.9829, 0.4556, 0.4319], ["Ga", 0.2747, 0.7692, 0.437], ["Ga", 0.4804, 0.9546, 0.44], ["Ga", 0.7591, 0.2755, 0.4407], ["Ga", 0.5292, 0.5203, 0.4309], ["Ga", 0.7394, 0.7381, 0.4319], ["As", 0.1146, 0.3728, 0.3833], ["Sb", 0.3901, 0.1048, 0.3885], ["As", 0.1294, 0.8855, 0.3983], ["Sb", 0.3758, 0.6257, 0.3898], ["As", 0.633, 0.3767, 0.3919], ["Sb", 0.8793, 0.1264, 0.3985], ["As", 0.6233, 0.8702, 0.3926], ["Sb", 0.8827, 0.6183, 0.3915], ["Ga", 0.998, 0.2401, 0.3461], ["Ga", 0.2386, 0.9947, 0.3483], ["Ga", 0.0151, 0.7569, 0.3512], ["Ga", 0.2406, 0.5025, 0.3463], ["Ga", 0.5124, 0.2497, 0.3488], ["Ga", 0.7431, 0.0006, 0.351], ["Ga", 0.5107, 0.7494, 0.3473], ["Ga", 0.7431, 0.5019, 0.3474], ["As", 0.125, 0.125, 0.3042], ["Sb", 0.375, 0.375, 0.3042], ["As", 0.125, 0.625, 0.3042], ["Sb", 0.375, 0.875, 0.3042], ["As", 0.625, 0.125, 0.3042], ["Sb", 0.875, 0.375, 0.3042], ["As", 0.625, 0.625, 0.3042], ["Sb", 0.875, 0.875, 0.3042], ["Ga", 0.0087, 0.0, 0.2607], ["Ga", 0.2413, 0.25, 0.2607], ["Ga", 0.0087, 0.5, 0.2607], ["Ga", 0.2413, 0.75, 0.2607], ["Ga", 0.5087, 0.0, 0.2607], ["Ga", 0.7413, 0.25, 0.2607], ["Ga", 0.5087, 0.5, 0.2607], ["Ga", 0.7413, 0.75, 0.2607], ["As", 0.125, 0.375, 0.2173], ["Sb", 0.375, 0.125, 0.2173], ["As", 0.125, 0.875, 0.2173], ["Sb", 0.375, 0.625, 0.2173], ["As", 0.625, 0.375, 0.2173], ["Sb", 0.875, 0.125, 0.2173], ["As", 0.625, 0.875, 0.2173], ["Sb", 0.875, 0.625, 0.2173], ["Ga", 0.0087, 0.25, 0.1738], ["Ga", 0.2413, 0.0, 0.1738], ["Ga", 0.0087, 0.75, 0.1738], ["Ga", 0.2413, 0.5, 0.1738], ["Ga", 0.5087, 0.25, 0.1738], ["Ga", 0.7413, 0.0, 0.1738], ["Ga", 0.5087, 0.75, 0.1738], ["Ga", 0.7413, 0.5, 0.1738], ["As", 0.125, 0.125, 0.1304], ["Sb", 0.375, 0.375, 0.1304], ["As", 0.125, 0.625, 0.1304], ["Sb", 0.375, 0.875, 0.1304], ["As", 0.625, 0.125, 0.1304], ["Sb", 0.875, 0.375, 0.1304], ["As", 0.625, 0.625, 0.1304], ["Sb", 0.875, 0.875, 0.1304], ["Ga", 0.0048, 0.0037, 0.0857], ["Ga", 0.2428, 0.2466, 0.0863], ["Ga", 0.0065, 0.508, 0.0889], ["Ga", 0.2438, 0.7486, 0.0877], ["Ga", 0.5053, 0.0117, 0.0846], ["Ga", 0.7357, 0.2458, 0.0858], ["Ga", 0.5087, 0.5045, 0.0876], ["Ga", 0.7403, 0.7491, 0.087], ["As", 0.1225, 0.3798, 0.0489], ["Sb", 0.3842, 0.1512, 0.0358], ["As", 0.1374, 0.8806, 0.045], ["Sb", 0.3708, 0.622, 0.042], ["As", 0.6154, 0.3801, 0.0442], ["Sb", 0.8539, 0.1077, 0.0406], ["As", 0.6223, 0.8761, 0.0466], ["Sb", 0.8907, 0.642, 0.0448], ["Ga", 0.9673, 0.2823, 0.0164], ["Ga", 0.2647, 0.9918, 0.0017], ["Ga", 0.0575, 0.7356, 0.0009], ["Ga", 0.2254, 0.5006, 0.0004], ["Ga", 0.4607, 0.34, 0.9892], ["Ga", 0.719, 0.9661, 0.9881], ["Ga", 0.4818, 0.7786, 0.0044], ["Ga", 0.7584, 0.4948, 0.0123], ["O", 0.6216, 0.5703, 0.9147], ["O", 0.8735, 0.628, 0.936], ["O", 0.2744, 0.2965, 0.7731], ["Ta", 0.6962, 0.509, 0.7222], ["Ta", 0.3003, 0.9381, 0.8535], ["N", 0.9675, 0.3685, 0.5587], ["Ta", 0.5834, 0.1224, 0.8599], ["Ta", 0.5119, 0.4007, 0.583], ["N", 0.9583, 0.0761, 0.8239], ["Ta", 0.5598, 0.1594, 0.5124], ["O", 0.2088, 0.8419, 0.686], ["Ta", 0.1739, 0.5449, 0.5056], ["O", 0.4698, 0.2346, 0.7237], ["O", 0.147, 0.9252, 0.872], ["Ta", 0.2806, 0.416, 0.9044], ["O", 0.9077, 0.5943, 0.54], ["O", 0.361, 0.3566, 0.5912], ["O", 0.8599, 0.383, 0.9876], ["Ta", 0.0068, 0.3955, 0.6132], ["O", 0.7576, 0.3905, 0.912], ["O", 0.8815, 0.3014, 0.6334], ["O", 0.3136, 0.5024, 0.7727], ["N", 0.5461, 0.4976, 0.7571], ["Ta", 0.4882, 0.9279, 0.938], ["O", 0.503, 0.0558, 0.6512], ["O", 0.6996, 0.3924, 0.6883], ["O", 0.3746, 0.8914, 0.9814], ["O", 0.1956, 0.0688, 0.9604], ["Ta", 0.7212, 0.1015, 0.745], ["Ta", 0.9974, 0.2166, 0.8437], ["Ta", 0.7279, 0.6904, 0.9405], ["O", 0.0055, 0.0185, 0.9225], ["O", 0.8628, 0.3285, 0.8355], ["O", 0.5679, 0.0134, 0.9737], ["Ta", 0.027, 0.8549, 0.899], ["Ta", 0.2027, 0.7051, 0.6555], ["O", 0.3369, 0.3273, 0.4476], ["O", 0.7192, 0.1306, 0.6238], ["O", 0.9189, 0.8298, 0.8063], ["N", 0.4617, 0.49, 0.637], ["O", 0.3919, 0.9254, 0.7605], ["O", 0.0014, 0.4256, 0.6774], ["O", 0.995, 0.4529, 0.9131], ["O", 0.5667, 0.0008, 0.8955], ["Ta", 0.2463, 0.9011, 0.7357], ["Ta", 0.5285, 0.9064, 0.7881], ["O", 0.156, 0.3555, 0.6221], ["N", 0.1102, 0.5922, 0.9792], ["O", 0.8429, 0.5799, 0.7177], ["N", 0.118, 0.9495, 0.7635], ["N", 0.2545, 0.3597, 0.8482], ["O", 0.6309, 0.2839, 0.861], ["O", 0.6108, 0.9927, 0.7429], ["O", 0.5455, 0.7494, 0.7772], ["O", 0.7272, 0.6659, 0.8085], ["O", 0.6855, 0.8964, 0.8155], ["O", 0.5312, 0.5394, 0.5577], ["Ta", 0.2753, 0.262, 0.4909], ["Ta", 0.971, 0.9658, 0.7843], ["O", 0.7552, 0.4391, 0.7707], ["Ta", 0.5733, 0.5991, 0.8014], ["Ta", 0.6982, 0.7953, 0.5813], ["Ta", 0.8949, 0.8868, 0.51], ["O", 0.3356, 0.4273, 0.9678], ["O", 0.5421, 0.7818, 0.9498], ["Ta", 0.8511, 0.058, 0.9014], ["O", 0.873, 0.3694, 0.4618], ["Ta", 0.2864, 0.66, 0.8031], ["O", 0.8293, 0.807, 0.4698], ["O", 0.7267, 0.1788, 0.6987], ["O", 0.7099, 0.2137, 0.7838], ["O", 0.1947, 0.5457, 0.9062], ["O", 0.0031, 0.8054, 0.5376], ["Ta", 0.905, 0.4494, 0.5169], ["Ta", 0.6213, 0.567, 0.5106], ["O", 0.7441, 0.0942, 0.862], ["O", 0.2323, 0.6568, 0.4734], ["O", 0.6357, 0.3431, 0.6147], ["O", 0.4336, 0.1922, 0.8719], ["N", 0.0466, 0.7834, 0.9477], ["N", 0.9255, 0.212, 0.899], ["Ta", 0.6081, 0.014, 0.6095], ["O", 0.0272, 0.7068, 0.8771], ["Ta", 0.9992, 0.5384, 0.7121], ["Ta", 0.1064, 0.1596, 0.9291], ["O", 0.5468, 0.0319, 0.48], ["O", 0.7816, 0.9123, 0.5463], ["Ta", 0.4154, 0.3843, 0.7502], ["O", 0.7141, 0.9092, 0.6265], ["Ta", 0.3464, 0.2351, 0.8277], ["O", 0.7762, 0.0644, 0.9475], ["O", 0.3789, 0.8578, 0.4596], ["O", 0.5557, 0.3425, 0.9464], ["Ta", 0.9896, 0.6837, 0.578], ["Ta", 0.5094, 0.6346, 0.6501], ["Ta", 0.7371, 0.2677, 0.6481], ["O", 0.5391, 0.3092, 0.5404], ["O", 0.9893, 0.5522, 0.6133], ["N", 0.1627, 0.1731, 0.4621], ["O", 0.3914, 0.1739, 0.5111], ["O", 0.4326, 0.4444, 0.8911], ["O", 0.5459, 0.0721, 0.8113], ["O", 0.5, 0.4969, 0.483], ["O", 0.7164, 0.7479, 0.8847], ["O", 0.6688, 0.7067, 0.5346], ["O", 0.8519, 0.7439, 0.5963], ["Ta", 0.4052, 0.1364, 0.6867], ["Ta", 0.1784, 0.4179, 0.7967], ["O", 0.7363, 0.4629, 0.5171], ["O", 0.5609, 0.8888, 0.5782], ["O", 0.6468, 0.6286, 0.4557], ["O", 0.1284, 0.1681, 0.872], ["O", 0.0854, 0.6573, 0.6927], ["O", 0.8739, 0.8982, 0.8806], ["O", 0.6066, 0.6212, 0.6947], ["Ta", 0.7231, 0.3496, 0.8157], ["O", 0.9722, 0.0105, 0.4897], ["O", 0.4318, 0.6173, 0.8256], ["O", 0.0741, 0.4815, 0.7557], ["O", 0.2952, 0.0759, 0.8242], ["O", 0.4675, 0.3048, 0.8006], ["O", 0.2323, 0.5476, 0.6472], ["O", 0.0639, 0.3066, 0.8039], ["O", 0.3524, 0.9546, 0.9047], ["O", 0.3315, 0.2369, 0.6561], ["O", 0.6336, 0.4803, 0.8383], ["O", 0.683, 0.6081, 0.9857], ["Ta", 0.3095, 0.4063, 0.6436], ["O", 0.2108, 0.2869, 0.9268], ["O", 0.0152, 0.2475, 0.9651], ["O", 0.241, 0.3996, 0.518], ["O", 0.4498, 0.8889, 0.836], ["O", 0.8587, 0.0219, 0.7476], ["O", 0.7626, 0.8317, 0.9634], ["O", 0.1156, 0.747, 0.6136], ["Ta", 0.7791, 0.7923, 0.8369], ["Ta", 0.5929, 0.4254, 0.9007], ["O", 0.6765, 0.2244, 0.4827], ["O", 0.3736, 0.7189, 0.6527], ["O", 0.3491, 0.4127, 0.7005], ["O", 0.6035, 0.0981, 0.5603], ["O", 0.2649, 0.7842, 0.8353], ["O", 0.6146, 0.6864, 0.6139], ["O", 0.1324, 0.6115, 0.5515], ["Ta", 0.0445, 0.6143, 0.9266], ["N", 0.0369, 0.4982, 0.4824], ["Ta", 0.8945, 0.3493, 0.9318], ["O", 0.1663, 0.5693, 0.8206], ["O", 0.2628, 0.7412, 0.7564], ["O", 0.2947, 0.0444, 0.7074]]}, "structure_after_r2scan": {"lattice_angstrom": [[11.814, 0.0, 0.0], [0.0, 11.814, 0.0], [0.0, 0.0, 33.983]], "sites_fractional": [["Ga", 0.0496, 0.0672, 0.4472], ["Ga", 0.2302, 0.2399, 0.4127], ["Ga", 0.983, 0.4586, 0.4305], ["Ga", 0.2724, 0.7723, 0.4359], ["Ga", 0.4771, 0.9559, 0.4376], ["Ga", 0.7587, 0.279, 0.4379], ["Ga", 0.5262, 0.5223, 0.4295], ["Ga", 0.7371, 0.7392, 0.431], ["As", 0.1114, 0.3743, 0.3817], ["Sb", 0.3867, 0.1093, 0.3884], ["As", 0.1275, 0.8895, 0.3991], ["Sb", 0.3739, 0.6281, 0.3895], ["As", 0.6314, 0.3805, 0.391], ["Sb", 0.878, 0.1264, 0.3983], ["As", 0.6214, 0.8703, 0.3917], ["Sb", 0.8822, 0.6213, 0.3911], ["Ga", 0.9956, 0.2379, 0.3454], ["Ga", 0.2385, 0.9949, 0.3481], ["Ga", 0.0163, 0.7586, 0.351], ["Ga", 0.2416, 0.5033, 0.3459], ["Ga", 0.5125, 0.2504, 0.3482], ["Ga", 0.7427, 0.0001, 0.3505], ["Ga", 0.51, 0.7487, 0.3465], ["Ga", 0.7444, 0.5038, 0.3468], ["As", 0.125, 0.125, 0.3042], ["Sb", 0.375, 0.375, 0.3042], ["As", 0.125, 0.625, 0.3042], ["Sb", 0.375, 0.875, 0.3042], ["As", 0.625, 0.125, 0.3042], ["Sb", 0.875, 0.375, 0.3042], ["As", 0.625, 0.625, 0.3042], ["Sb", 0.875, 0.875, 0.3042], ["Ga", 0.0087, 0.0, 0.2607], ["Ga", 0.2413, 0.25, 0.2607], ["Ga", 0.0087, 0.5, 0.2607], ["Ga", 0.2413, 0.75, 0.2607], ["Ga", 0.5087, 0.0, 0.2607], ["Ga", 0.7413, 0.25, 0.2607], ["Ga", 0.5087, 0.5, 0.2607], ["Ga", 0.7413, 0.75, 0.2607], ["As", 0.125, 0.375, 0.2173], ["Sb", 0.375, 0.125, 0.2173], ["As", 0.125, 0.875, 0.2173], ["Sb", 0.375, 0.625, 0.2173], ["As", 0.625, 0.375, 0.2173], ["Sb", 0.875, 0.125, 0.2173], ["As", 0.625, 0.875, 0.2173], ["Sb", 0.875, 0.625, 0.2173], ["Ga", 0.0087, 0.25, 0.1738], ["Ga", 0.2413, 0.0, 0.1738], ["Ga", 0.0087, 0.75, 0.1738], ["Ga", 0.2413, 0.5, 0.1738], ["Ga", 0.5087, 0.25, 0.1738], ["Ga", 0.7413, 0.0, 0.1738], ["Ga", 0.5087, 0.75, 0.1738], ["Ga", 0.7413, 0.5, 0.1738], ["As", 0.125, 0.125, 0.1304], ["Sb", 0.375, 0.375, 0.1304], ["As", 0.125, 0.625, 0.1304], ["Sb", 0.375, 0.875, 0.1304], ["As", 0.625, 0.125, 0.1304], ["Sb", 0.875, 0.375, 0.1304], ["As", 0.625, 0.625, 0.1304], ["Sb", 0.875, 0.875, 0.1304], ["Ga", 0.0044, 0.0028, 0.0858], ["Ga", 0.2441, 0.2445, 0.0865], ["Ga", 0.0081, 0.5064, 0.089], ["Ga", 0.2435, 0.7473, 0.0874], ["Ga", 0.506, 0.0107, 0.0848], ["Ga", 0.7364, 0.2428, 0.0858], ["Ga", 0.5093, 0.5026, 0.0874], ["Ga", 0.7423, 0.7472, 0.0873], ["As", 0.1212, 0.375, 0.0485], ["Sb", 0.3811, 0.1456, 0.0351], ["As", 0.1317, 0.8744, 0.0441], ["Sb", 0.3668, 0.615, 0.0415], ["As", 0.612, 0.3734, 0.0438], ["Sb", 0.8522, 0.1025, 0.04], ["As", 0.6194, 0.8708, 0.0466], ["Sb", 0.8898, 0.637, 0.044], ["Ga", 0.9654, 0.2773, 0.0167], ["Ga", 0.2604, 0.9848, 0.0019], ["Ga", 0.0546, 0.7277, 0.9994], ["Ga", 0.2225, 0.4922, 0.9994], ["Ga", 0.4564, 0.329, 0.9888], ["Ga", 0.714, 0.9578, 0.9882], ["Ga", 0.4798, 0.7698, 0.0052], ["Ga", 0.7561, 0.4886, 0.0131], ["O", 0.6197, 0.5555, 0.9157], ["O", 0.8692, 0.6172, 0.9376], ["O", 0.2704, 0.2848, 0.7715], ["Ta", 0.6918, 0.4943, 0.7212], ["Ta", 0.2951, 0.9247, 0.8524], ["N", 0.9621, 0.3646, 0.5565], ["Ta", 0.5783, 0.1075, 0.8601], ["Ta", 0.5162, 0.3962, 0.5824], ["N", 0.9543, 0.061, 0.8232], ["Ta", 0.5595, 0.1591, 0.5087], ["O", 0.1989, 0.832, 0.686], ["Ta", 0.172, 0.5489, 0.5049], ["O", 0.4597, 0.2228, 0.7211], ["O", 0.1398, 0.9098, 0.8687], ["Ta", 0.2775, 0.4061, 0.9046], ["O", 0.9024, 0.5903, 0.5392], ["O", 0.3696, 0.3362, 0.5922], ["O", 0.8578, 0.3759, 0.9873], ["Ta", 0.0036, 0.3882, 0.6106], ["O", 0.7527, 0.374, 0.9121], ["O", 0.8812, 0.2907, 0.6319], ["O", 0.3092, 0.4896, 0.7712], ["N", 0.54, 0.4856, 0.7562], ["Ta", 0.4804, 0.9143, 0.9385], ["O", 0.4889, 0.0543, 0.6474], ["O", 0.6918, 0.3729, 0.6895], ["O", 0.3685, 0.8817, 0.9812], ["O", 0.1894, 0.0598, 0.9599], ["Ta", 0.7233, 0.0864, 0.7424], ["Ta", 0.9913, 0.2021, 0.8433], ["Ta", 0.7233, 0.6802, 0.9413], ["O", 0.0008, 0.0046, 0.9215], ["O", 0.8543, 0.3119, 0.8339], ["O", 0.5623, 0.0024, 0.9723], ["Ta", 0.0208, 0.8435, 0.8974], ["Ta", 0.1955, 0.6945, 0.6555], ["O", 0.3261, 0.3387, 0.4449], ["O", 0.7092, 0.1293, 0.6191], ["O", 0.9166, 0.8146, 0.807], ["N", 0.4537, 0.489, 0.6337], ["O", 0.3927, 0.9096, 0.7579], ["O", 0.0089, 0.4106, 0.675], ["O", 0.9874, 0.4433, 0.9118], ["O", 0.558, 0.9868, 0.8948], ["Ta", 0.2434, 0.8877, 0.7353], ["Ta", 0.5266, 0.892, 0.7875], ["O", 0.156, 0.3527, 0.616], ["N", 0.1079, 0.5838, 0.9777], ["O", 0.8405, 0.5586, 0.7154], ["N", 0.1171, 0.9331, 0.7648], ["N", 0.2549, 0.3474, 0.847], ["O", 0.6257, 0.2707, 0.8603], ["O", 0.6121, 0.9788, 0.7431], ["O", 0.5455, 0.7358, 0.7763], ["O", 0.7242, 0.6523, 0.8078], ["O", 0.6813, 0.8801, 0.8163], ["O", 0.5321, 0.5346, 0.5565], ["Ta", 0.2734, 0.2706, 0.489], ["Ta", 0.9681, 0.9489, 0.7841], ["O", 0.7459, 0.4303, 0.7712], ["Ta", 0.5712, 0.5842, 0.801], ["Ta", 0.6918, 0.7933, 0.5801], ["Ta", 0.8903, 0.8879, 0.5096], ["O", 0.3304, 0.4169, 0.9654], ["O", 0.5382, 0.7699, 0.9497], ["Ta", 0.8462, 0.0468, 0.9017], ["O", 0.8746, 0.3697, 0.4595], ["Ta", 0.2829, 0.6468, 0.802], ["O", 0.8265, 0.8089, 0.469], ["O", 0.729, 0.1588, 0.6951], ["O", 0.7067, 0.1988, 0.7812], ["O", 0.1882, 0.5337, 0.9048], ["O", 0.9941, 0.8023, 0.538], ["Ta", 0.9022, 0.4477, 0.5145], ["Ta", 0.6184, 0.5653, 0.5089], ["O", 0.7392, 0.0827, 0.8621], ["O", 0.229, 0.6607, 0.4727], ["O", 0.6418, 0.3473, 0.6142], ["O", 0.43, 0.1829, 0.8709], ["N", 0.0483, 0.7736, 0.9458], ["N", 0.9237, 0.1998, 0.8988], ["Ta", 0.5961, 0.0113, 0.6064], ["O", 0.0114, 0.6937, 0.8765], ["Ta", 0.9978, 0.52, 0.7108], ["Ta", 0.0999, 0.149, 0.9284], ["O", 0.55, 0.0312, 0.477], ["O", 0.7755, 0.9097, 0.546], ["Ta", 0.4102, 0.3732, 0.7482], ["O", 0.7047, 0.9102, 0.6244], ["Ta", 0.3449, 0.2218, 0.8262], ["O", 0.7705, 0.0561, 0.9474], ["O", 0.3762, 0.8613, 0.4585], ["O", 0.5478, 0.3281, 0.9452], ["Ta", 0.9831, 0.68, 0.5774], ["Ta", 0.5041, 0.6303, 0.6498], ["Ta", 0.7366, 0.2583, 0.6465], ["O", 0.5433, 0.3072, 0.5395], ["O", 0.9779, 0.5434, 0.6119], ["N", 0.1592, 0.1796, 0.462], ["O", 0.3952, 0.181, 0.5045], ["O", 0.4287, 0.4355, 0.8902], ["O", 0.5405, 0.0577, 0.8113], ["O", 0.4965, 0.4964, 0.4817], ["O", 0.7125, 0.7315, 0.8846], ["O", 0.665, 0.7051, 0.5334], ["O", 0.8437, 0.7388, 0.5961], ["Ta", 0.3906, 0.1272, 0.6846], ["Ta", 0.1753, 0.4038, 0.7965], ["O", 0.7345, 0.4614, 0.5131], ["O", 0.5515, 0.8842, 0.5759], ["O", 0.6421, 0.6298, 0.4541], ["O", 0.1226, 0.1528, 0.871], ["O", 0.0828, 0.6423, 0.693], ["O", 0.8657, 0.8881, 0.8805], ["O", 0.6042, 0.606, 0.6933], ["Ta", 0.7144, 0.3325, 0.8145], ["O", 0.9688, 0.0117, 0.49], ["O", 0.4292, 0.6045, 0.8242], ["O", 0.0704, 0.4629, 0.7544], ["O", 0.2918, 0.0626, 0.823], ["O", 0.4656, 0.2926, 0.7984], ["O", 0.2289, 0.5395, 0.6447], ["O", 0.0594, 0.2947, 0.8047], ["O", 0.3451, 0.9394, 0.9035], ["O", 0.3088, 0.229, 0.6571], ["O", 0.6277, 0.4664, 0.8383], ["O", 0.6768, 0.6014, 0.9868], ["Ta", 0.3053, 0.396, 0.6408], ["O", 0.2031, 0.2768, 0.9248], ["O", 0.0097, 0.2373, 0.9649], ["O", 0.2417, 0.4054, 0.5181], ["O", 0.4438, 0.8733, 0.8342], ["O", 0.8601, 0.0063, 0.7463], ["O", 0.758, 0.8237, 0.9623], ["O", 0.1064, 0.7397, 0.6143], ["Ta", 0.7767, 0.777, 0.8375], ["Ta", 0.5884, 0.4124, 0.9004], ["O", 0.6758, 0.2267, 0.4797], ["O", 0.3668, 0.711, 0.6543], ["O", 0.35, 0.4056, 0.6979], ["O", 0.5933, 0.093, 0.5572], ["O", 0.2609, 0.7689, 0.8346], ["O", 0.6068, 0.6869, 0.6135], ["O", 0.125, 0.6123, 0.5508], ["Ta", 0.0388, 0.6026, 0.9256], ["N", 0.0354, 0.5011, 0.4813], ["Ta", 0.8906, 0.3385, 0.9321], ["O", 0.1624, 0.5557, 0.8191], ["O", 0.2603, 0.7271, 0.7551], ["O", 0.2866, 0.0323, 0.7075]]}, "definitions": "The barrier for holes is the channel's valence edge less the insulator's, and that for electrons is the insulator's conduction edge less the channel's. By our own rule, the glass's valence edge passes over one filled level for every 20 anions, which in oxides usually puts it 0.2 to 0.7 eV under the highest, and with nitrogen can put it further. Its conduction edge passes over up to as many empty levels that are spread over fewer than ten atoms.", "run_times": ["r²SCAN and HSE06 on the channel's crystal in our DFT code (8 atoms): 91 s on 16 vCPUs (AMD EPYC).", "melt, quench and vibrations of the glass with PET-MAD, 6 runs (98 atoms): 808 to 2,066 s each on 4 vCPUs (AMD EPYC, Intel Xeon).", "r²SCAN relaxation of the glass in our DFT code, 6 runs (98 atoms): 106 to 384 s each on 16 vCPUs (AMD EPYC).", "levels of the glass in our DFT code, once with HSE06 and twice with dielectric-dependent PBE0, 6 runs (98 atoms): 179 to 394 s each on 16 vCPUs (AMD EPYC).", "melt and quench of the insulator on the channel with PET-MAD, 10 runs (238 atoms): 737 to 4,923 s each on 16 vCPUs (AMD EPYC, Intel Xeon).", "r²SCAN relaxation of the stack in our DFT code, 10 runs (238 atoms): 312 to 1,064 s each on 16 vCPUs (AMD EPYC, Intel Xeon)."]}